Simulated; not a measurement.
{"formula": "MgP8N14", "space_group": "Cmcm", "property": "electric field gradients and quadrupole couplings", "method": {"name": "r²SCAN", "program": "dft", "known_error": "In our tests on 74 crystals, 83 quadrupole couplings of various elements lay typically 10% from the measured ones, and within 25% four times in five, though small ones can be far off."}, "notes": ["The gradients are for atoms at rest. Vzz is the tensor's principal value of largest size. A coupling is the size of eQVzz/h, for the isotope's tabulated quadrupole moment Q (Stone, IAEA, INDC(NDS)-0833, 2021). A site's number counts its element's sites in the structure's order.", "The remaining notes are on the crystal's structure and ground state.", "The gap in r²SCAN is typically 20 to 30% too narrow, by our tests."], "caution": "Some of these results are doubtful; see the notes after them.", "structure": {"cell": {"a": 8.415, "b": 5.039, "c": 23.232}, "sites": [["Mg", "4a", 0, 0, 0], ["P", "16h", 0.1676, 0.1616, 0.1865], ["P", "16h", 0.1716, 0.4746, 0.0803], ["N", "8f", 0, 0.0494, 0.1702], ["N", "8f", 0, 0.4027, 0.5646], ["N", "8g", 0.2158, 0.2065, 0.25], ["N", "16h", 0.1889, 0.1717, 0.0574], ["N", "16h", 0.2012, 0.4535, 0.1534]], "relaxed_in": "r²SCAN", "starting_structure": "a calculated one from the Open Quantum Materials Database"}, "values": {"sites": {"Mg": {"Vzz_1e21_V_per_m2": 2.07, "asymmetry": 0.07, "isotope": "25Mg", "quadrupole_coupling_size_MHz": 9.97, "highest_NQR_line_MHz": 2.99}, "P1": {"Vzz_1e21_V_per_m2": -4.63, "asymmetry": 0.95}, "P2": {"Vzz_1e21_V_per_m2": 4.64, "asymmetry": 0.06}, "N1": {"Vzz_1e21_V_per_m2": 5.48, "asymmetry": 0.33, "Vzz_axis": "along a", "isotope": "14N", "quadrupole_coupling_size_MHz": 2.71, "highest_NQR_line_MHz": 2.25}, "N2": {"Vzz_1e21_V_per_m2": 5.76, "asymmetry": 0.78, "Vzz_axis": "along a", "isotope": "14N", "quadrupole_coupling_size_MHz": 2.85, "highest_NQR_line_MHz": 2.69}, "N3": {"Vzz_1e21_V_per_m2": 6.92, "asymmetry": 0.22, "Vzz_axis": "along c", "isotope": "14N", "quadrupole_coupling_size_MHz": 3.42, "highest_NQR_line_MHz": 2.75}, "N4": {"Vzz_1e21_V_per_m2": 6.1, "asymmetry": 0.86, "Vzz_axis": "at 29° to its shortest bond (to P)", "isotope": "14N", "quadrupole_coupling_size_MHz": 3.02, "highest_NQR_line_MHz": 2.91}, "N5": {"Vzz_1e21_V_per_m2": -8.23, "asymmetry": 0.06, "Vzz_axis": "at 85° to its shortest bond (to P)", "isotope": "14N", "quadrupole_coupling_size_MHz": 4.07, "highest_NQR_line_MHz": 3.11}}}, "ground_state": {"method": "r²SCAN", "program": "dft", "energy_above_hull_meV_per_atom": 0, "magnetic_order": "none"}, "notes_on_the_results": {"notes": ["By Löwdin's projections, N3's p orbital along the axis of Vzz holds 1.31 electrons, and the two across it 1.65 each on average; N4's p orbital along the axis of Vzz holds 1.29 electrons, and the two across it 1.65 each on average; N5's p orbital along the axis of Vzz holds 1.75 electrons, and the two across it 1.37 each on average. These counts move charge from anions to cations, so they compare only between sites with like neighbours, and to about 0.03 electron. In our tests such counts followed large changes of a gradient, but not always those of about 10%.", "Where the asymmetry is near 1, Vzz's sign and axis say little."]}, "run_times": {"this_property": ["r²SCAN single point with electric field gradients (46 atoms, 96 k-points): 13 s on 16 vCPUs (AMD EPYC).", "r²SCAN single point (46 atoms, 96 k-points): 24 s on 16 vCPUs (AMD EPYC).", "Together these used 9.9 vCPU-minutes."]}}